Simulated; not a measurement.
{"material": "amorphous SiO₂/largely crystalline HfO₂ with an oxide layer of 75% Pr and 25% Sr", "family": "dipole layers between amorphous silica and largely crystalline hafnia", "design": {"dopant": "Sr", "codopant": "Pr", "share": 75}, "added_cations_1e14_per_cm2": {"Pr": 5.44, "Sr": 1.81}, "method": "Learned potentials made this structure. NEP89 quenched the two films, and PET-MAD relaxed them, and then, with every mass set to 25 u, melted the middle of the stack at 5000 K, held it at 3200 K for 4.5 ps, cooled it to 1400 K in 9 ps and then to 100 K, and relaxed it. r²SCAN in our DFT code at 500 eV (PAW, Γ point, dipole correction) then relaxed it for up to 12 steps, towards 0.12 eV/Å. Atoms tagged 0 stayed where the potentials put them, and those tagged 2 moved as one body. The undoped stacks' and crystalline oxides' values were calculated beforehand in our DFT code, with the same PAW files. A threshold shift is the vacuum step of a blank, which is the same stack with a layer of HfO₂, less this stack's. The learned potential is poor for open 4f shells, so it melted La in place of Pr, and only the DFT relaxation tells the two apart. There Pr is trivalent, with its 4f electrons held in the core, so their levels are left out of the gap.", "check_against_measurements": "This method missed its check: for six elements, differences between mean shifts were 0.32 V off, where 0.25 was allowed and predicting no change gives 0.44. That supports a large change's direction, and not its size. The other quantities are unchecked. No measured shift was compared for Pr. Measured with Sr alone, in other stacks: the most negative of five caps of unknown dose (Kirsch et al., Applied Physics Letters, 2008), whose shifts were 0.25 to 0.6 V in size (Sivasubramani et al., VLSI Symposium 2007).", "limits": "There is no silicon channel, gate metal or fixed charge, and the layer was put at the interface by hand. The potentials have no explicit long-range electrostatics. PET-MAD's energies favour large dipoles more than r²SCAN's do, so it probably exaggerates differences between layers. The slab's free faces can set its gap. The melt's height is fixed by an assumed volume for each oxide, which the added thickness mostly repeats.", "note": "This is one small glass. Its step scatters from glass to glass by 0.6 to 1.2 V, depending on the layer, so only the mean of many is a prediction. A state's shares are as our DFT code divides it among the atoms, and another division would give other shares.", "caution": "Some of these results are doubtful; see the notes after them.", "zero_of_the_shifts": "The blank only adds HfO₂ to HfO₂, which should shift nothing, yet its vacuum step lies 0.26 ± 0.05 V from that of the stack with no layer, for an unknown cause. So the zero of these shifts is unsure by about that much, and those from the blank were mostly more negative than the measured ones.", "threshold_shift_of_all_cells_V": {"mean": -0.801, "standard_error": 0.067, "cells": 128, "mean_from_the_stack_with_no_layer": -0.536}, "r2SCAN": {"vacuum_step_hafnia_less_silica_eV": -1.429, "slab_gap_eV": 3.947, "highest_filled_state_shares": {"Si": 0.0, "O": 0.93, "Hf": 0.02, "Sr": 0.0, "Pr": 0.04}, "lowest_empty_state_shares": {"Si": 0.0, "O": 0.45, "Hf": 0.55, "Sr": 0.0, "Pr": 0.0}, "threshold_shift_V": -0.111, "largest_force_left_eV_per_angstrom": 0.089, "dopants": {"Pr": {"effective_coordination_number": 5.41, "oxygen_bond_angstrom": 2.415, "share_of_its_oxygens_on_Si": 0.4, "share_of_its_oxygens_on_Hf": 0.64}, "Sr": {"effective_coordination_number": 6.02, "oxygen_bond_angstrom": 2.605, "share_of_its_oxygens_on_Si": 0.92, "share_of_its_oxygens_on_Hf": 0.25}}, "Si_O_Si_bridges": 42, "oxygens_on_one_Si": 13, "O_O_bonds": 0}, "structure_from_the_learned_potentials": {"cell_angstrom": [10.5, 10.5, 30.0], "elements": "Si O Si O O O O Si Si Si O Si Si O O O O O Si O O O Si Si O O Si O O Si Si O Si O O O O O Si O O Si O O O O O Si Si O O O O Si Si O O O O O O Si Si O O O O Si O Si O O O Hf Hf O Hf Hf O Hf Hf O O O O O O O O O Hf Hf Hf O O O O O O O Hf Hf Hf Hf O O O O Hf O O O Hf O O Hf O O O O O Hf O O O O O Hf O O O O Hf O Hf Hf Hf Hf O O O O O Hf Sr Sr Pr O O Pr Pr O Pr O O Pr O O Pr O O O O", "tags": "1111100100001101100111010101011000010011100001010010110000011100101110112221112112112111112221111212111212121111121222121121221211121111121112211111111111111111111", "positions_angstrom": [[7.696, 6.452, 10.087], [1.261, 2.805, 11.563], [1.444, 4.159, 10.704], [10.206, 5.376, 14.185], [7.104, 0.123, 9.774], [4.228, 0.771, 6.185], [3.615, 0.023, 8.54], [0.106, 6.767, 10.31], [8.544, 1.323, 6.301], [1.654, 8.799, 6.805], [7.317, 7.693, 6.282], [6.32, 3.353, 6.337], [6.844, 3.712, 14.141], [7.271, 2.826, 9.996], [10.498, 6.438, 8.726], [5.343, 3.312, 14.579], [1.194, 10.024, 14.703], [3.289, 8.769, 6.636], [4.272, 9.977, 7.155], [6.617, 7.263, 11.029], [3.818, 6.895, 16.477], [8.105, 3.041, 14.981], [1.027, 1.058, 6.016], [5.792, 2.845, 9.378], [3.034, 5.487, 8.202], [5.044, 1.616, 10.162], [7.544, 6.204, 6.925], [9.048, 7.271, 10.546], [8.376, 9.32, 8.165], [5.834, 0.274, 10.718], [8.033, 3.45, 11.238], [3.107, 3.1, 7.311], [0.102, 6.146, 7.147], [7.594, 2.522, 5.752], [7.888, 10.376, 5.885], [9.412, 2.639, 11.453], [9.104, 5.886, 6.618], [1.35, 9.315, 8.347], [1.181, 5.689, 14.857], [9.684, 0.446, 10.17], [8.022, 5.048, 10.846], [2.081, 4.222, 7.846], [1.308, 1.248, 7.622], [0.946, 4.78, 6.839], [2.177, 1.953, 5.238], [9.17, 0.512, 14.741], [8.712, 1.345, 7.946], [5.055, 7.79, 11.036], [7.343, 9.203, 6.885], [6.665, 4.953, 6.345], [6.35, 0.391, 12.235], [1.139, 9.95, 5.758], [4.946, 9.382, 10.665], [3.866, 5.396, 9.616], [8.544, 0.18, 9.069], [5.803, 9.532, 7.277], [6.145, 2.661, 7.816], [0.892, 7.412, 6.497], [7.179, 6.339, 8.504], [7.146, 3.354, 12.581], [1.322, 3.679, 9.161], [0.238, 1.404, 11.071], [2.012, 0.276, 8.733], [4.918, 3.121, 5.5], [5.054, 4.282, 9.577], [10.025, 1.533, 5.656], [1.616, 0.749, 10.235], [10.294, 10.237, 13.888], [4.374, 6.896, 9.867], [3.613, 2.255, 6.011], [1.177, 7.764, 10.912], [0.311, 0.706, 12.593], [2.076, 9.687, 22.913], [9.082, 8.015, 24.043], [0.343, 5.579, 22.435], [9.6, 7.171, 18.427], [9.141, 2.664, 21.874], [8.211, 1.429, 16.379], [9.092, 4.589, 22.94], [3.948, 6.346, 18.348], [5.325, 8.321, 20.479], [7.333, 6.77, 24.171], [2.114, 7.325, 18.636], [7.209, 1.14, 21.637], [5.581, 1.623, 23.617], [5.366, 10.291, 19.429], [7.834, 10.49, 17.78], [2.504, 4.732, 18.584], [3.99, 6.499, 20.514], [10.088, 4.137, 18.51], [3.824, 0.288, 23.45], [7.325, 0.287, 23.462], [5.58, 8.024, 24.036], [10.42, 8.978, 20.69], [3.811, 3.768, 21.234], [7.594, 2.926, 17.709], [3.511, 9.202, 20.54], [3.835, 9.21, 24.753], [0.813, 5.958, 16.468], [9.083, 1.619, 23.633], [0.096, 2.27, 18.894], [3.785, 3.313, 19.195], [3.4, 0.169, 18.862], [3.843, 5.582, 22.433], [5.449, 7.661, 18.647], [2.082, 1.623, 23.615], [7.535, 6.044, 20.431], [2.072, 7.117, 22.236], [7.019, 4.315, 19.074], [3.839, 1.34, 21.684], [8.971, 1.833, 19.911], [5.756, 2.468, 19.78], [2.023, 2.616, 21.866], [5.593, 4.596, 22.93], [1.899, 7.068, 14.319], [0.322, 0.285, 23.46], [5.573, 7.116, 22.231], [3.833, 6.768, 24.174], [7.326, 5.735, 17.714], [0.328, 9.205, 24.762], [1.635, 9.832, 18.823], [7.152, 0.591, 19.584], [7.322, 9.208, 24.762], [3.821, 1.945, 17.799], [2.092, 4.593, 22.932], [0.333, 6.765, 24.18], [7.374, 3.696, 21.297], [7.348, 5.58, 22.433], [0.364, 1.304, 21.722], [6.336, 0.737, 15.501], [0.31, 3.717, 21.281], [5.582, 9.688, 22.901], [5.945, 10.049, 13.966], [7.415, 9.041, 20.235], [0.663, 5.822, 18.536], [8.98, 7.709, 20.256], [5.573, 2.675, 21.875], [2.079, 8.019, 24.042], [3.64, 10.012, 17.017], [8.73, 7.237, 15.706], [10.141, 1.73, 17.091], [9.086, 7.112, 22.235], [9.076, 9.683, 22.916], [1.705, 8.293, 20.407], [4.347, 5.825, 14.365], [0.05, 2.971, 13.78], [8.442, 7.107, 13.466], [7.02, 5.309, 14.364], [2.063, 2.126, 19.709], [4.039, 1.573, 15.566], [2.181, 8.765, 12.657], [9.932, 8.834, 13.211], [7.185, 8.118, 16.96], [6.589, 8.3, 14.517], [2.902, 4.89, 10.843], [8.858, 5.012, 16.313], [5.122, 4.673, 18.529], [4.332, 7.574, 12.449], [1.966, 8.574, 16.49], [0.325, 5.29, 11.041], [2.108, 4.383, 14.647], [0.417, 6.349, 20.512], [4.025, 10.25, 14.059]]}, "structure_after_r2SCAN": {"cell_angstrom": [10.5, 10.5, 30.0], "elements": "Si O Si O O O O Si Si Si O Si Si O O O O O Si O O O Si Si O O Si O O Si Si O Si O O O O O Si O O Si O O O O O Si Si O O O O Si Si O O O O O O Si Si O O O O Si O Si O O O Hf Hf O Hf Hf O Hf Hf O O O O O O O O O Hf Hf Hf O O O O O O O Hf Hf Hf Hf O O O O Hf O O O Hf O O Hf O O O O O Hf O O O O O Hf O O O O Hf O Hf Hf Hf Hf O O O O O Hf Sr Sr Pr O O Pr Pr O Pr O O Pr O O Pr O O O O", "tags": "1111100100001101100111010101011000010011100001010010110000011100101110112221112112112111112221111212111212121111121222121121221211121111121112211111111111111111111", "positions_angstrom": [[7.676, 6.489, 10.082], [1.275, 2.85, 11.559], [1.454, 4.202, 10.699], [10.089, 5.548, 14.015], [7.108, 0.146, 9.766], [4.228, 0.771, 6.185], [3.615, 0.023, 8.54], [0.097, 6.803, 10.301], [8.544, 1.323, 6.301], [1.654, 8.799, 6.805], [7.317, 7.693, 6.282], [6.32, 3.353, 6.337], [6.734, 3.867, 13.994], [7.288, 2.858, 9.94], [10.498, 6.438, 8.726], [5.222, 3.505, 14.426], [1.067, 10.207, 14.667], [3.289, 8.769, 6.636], [4.272, 9.977, 7.155], [6.586, 7.311, 11.017], [3.698, 7.166, 16.341], [7.983, 3.243, 14.886], [1.027, 1.058, 6.016], [5.795, 2.882, 9.367], [3.034, 5.487, 8.202], [5.039, 1.658, 10.141], [7.544, 6.204, 6.925], [9.031, 7.305, 10.539], [8.376, 9.32, 8.165], [5.819, 0.308, 10.674], [8.022, 3.493, 11.186], [3.107, 3.1, 7.311], [0.102, 6.146, 7.147], [7.594, 2.522, 5.752], [7.888, 10.376, 5.885], [9.423, 2.714, 11.375], [9.104, 5.886, 6.618], [1.35, 9.315, 8.347], [1.042, 5.897, 14.718], [9.682, 0.475, 10.162], [7.997, 5.094, 10.844], [2.081, 4.222, 7.846], [1.308, 1.248, 7.622], [0.946, 4.78, 6.839], [2.177, 1.953, 5.238], [9.048, 0.678, 14.659], [8.712, 1.345, 7.946], [5.015, 7.856, 10.991], [7.343, 9.203, 6.885], [6.665, 4.953, 6.345], [6.308, 0.41, 12.2], [1.139, 9.95, 5.758], [4.942, 9.426, 10.564], [3.871, 5.42, 9.606], [8.544, 0.18, 9.069], [5.803, 9.532, 7.277], [6.145, 2.661, 7.816], [0.892, 7.412, 6.497], [7.179, 6.339, 8.504], [7.097, 3.357, 12.496], [1.325, 3.694, 9.165], [0.225, 1.471, 11.038], [2.012, 0.276, 8.733], [4.918, 3.121, 5.5], [5.072, 4.324, 9.566], [10.025, 1.533, 5.656], [1.61, 0.774, 10.229], [10.18, 10.379, 13.838], [4.372, 6.922, 9.835], [3.613, 2.255, 6.011], [1.148, 7.828, 10.871], [0.272, 0.81, 12.562], [1.892, 10.073, 22.734], [8.898, 8.402, 23.865], [0.158, 5.965, 22.256], [9.401, 7.581, 18.254], [8.953, 3.052, 21.711], [8.058, 1.631, 16.247], [8.907, 4.976, 22.762], [3.807, 6.675, 18.228], [5.183, 8.712, 20.296], [7.148, 7.157, 23.992], [1.949, 7.651, 18.454], [7.027, 1.522, 21.46], [5.396, 2.01, 23.439], [5.205, 10.663, 19.265], [7.719, 10.715, 17.659], [2.305, 5.09, 18.459], [3.791, 6.884, 20.355], [9.838, 4.529, 18.351], [3.639, 0.674, 23.272], [7.14, 0.674, 23.283], [5.395, 8.41, 23.858], [10.276, 9.367, 20.532], [3.622, 4.149, 21.055], [7.356, 3.096, 17.596], [3.349, 9.575, 20.374], [3.65, 9.596, 24.575], [0.639, 6.18, 16.316], [8.898, 2.006, 23.455], [-0.09, 2.677, 18.749], [3.577, 3.653, 19.012], [3.241, 0.513, 18.674], [3.658, 5.969, 22.255], [5.31, 8.006, 18.487], [1.897, 2.01, 23.437], [7.354, 6.44, 20.262], [1.887, 7.503, 22.058], [6.861, 4.595, 18.904], [3.65, 1.723, 21.516], [8.787, 2.226, 19.75], [5.544, 2.816, 19.624], [1.839, 3.009, 21.696], [5.408, 4.982, 22.752], [1.798, 7.261, 14.205], [0.137, 0.672, 23.282], [5.388, 7.502, 22.052], [3.648, 7.155, 23.995], [7.181, 5.971, 17.54], [0.144, 9.592, 24.583], [1.499, 10.143, 18.61], [6.981, 0.971, 19.403], [7.137, 9.595, 24.583], [3.559, 2.304, 17.592], [1.907, 4.98, 22.753], [0.148, 7.151, 24.001], [7.184, 4.077, 21.12], [7.163, 5.966, 22.254], [0.172, 1.704, 21.557], [6.169, 0.934, 15.354], [0.121, 4.106, 21.086], [5.397, 10.075, 22.723], [5.751, 10.151, 13.911], [7.251, 9.438, 20.122], [0.467, 6.196, 18.365], [8.821, 8.109, 20.101], [5.376, 3.056, 21.703], [1.894, 8.405, 23.863], [3.572, 10.329, 16.868], [8.682, 7.379, 15.549], [9.967, 2.15, 16.934], [8.901, 7.499, 22.057], [8.892, 10.069, 22.737], [1.551, 8.66, 20.212], [4.244, 6.009, 14.276], [-0.0, 3.12, 13.714], [8.31, 7.28, 13.353], [6.914, 5.467, 14.16], [1.864, 2.484, 19.56], [3.912, 1.801, 15.386], [2.068, 8.956, 12.602], [9.853, 8.979, 13.148], [7.183, 8.311, 16.875], [6.472, 8.457, 14.504], [2.918, 4.918, 10.839], [8.742, 5.187, 16.136], [4.953, 5.004, 18.392], [4.262, 7.726, 12.396], [1.942, 8.817, 16.333], [0.339, 5.332, 11.033], [1.973, 4.579, 14.554], [0.223, 6.734, 20.334], [3.831, 10.389, 13.927]]}, "notes_on_the_results": {"known_limit": "Where our DFT code holds a lanthanide's 4f shell in the core, it uses pslibrary's PAW files with an added f projector. That projector was set by agreement with VASP, so a repeat in VASP isn't wholly independent. "}, "run_times": ["melt and quench of 2 cells with the learned potential PET-MAD, 64 runs (163 atoms): 2,326 to 5,967 s each on 4 vCPUs (AMD EPYC, Intel Xeon).", "r²SCAN relaxation in our DFT code, 128 runs (163 atoms): 181 to 1,067 s each on 16 vCPUs (AMD EPYC, Intel Xeon).", "HSE06 single point in our DFT code, 4 runs (163 atoms): 485 to 1,467 s each on 16 vCPUs (AMD EPYC, Intel Xeon)."]}